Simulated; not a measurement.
{"series": "A molecule breaks one of a surface atom's bonds (the etchant: HF; the proton's relay: NH₃; the surface: β-Si₃N₄(10-10) with 4.5 NH₂ and 4.5 NH per nm²; the site: 1; the bond: to *N (a back bond); the atom's bonds to the solid: 3)", "what_changes": "the atom's end groups", "about": "These values are gathered from the members' own records, and the series may have further members that aren't given here. A pair of members is compared in the methods that have both. The methods disagree on it if two put it in opposite orders, each by more than any stated margin, and it's otherwise too close to tell if one is within that margin. Signs are counted likewise. A percentage is null where the mean size is within the margin. Agreement between methods doesn't show that they're right.", "quantities": [{"quantity": "the adsorption energy, in eV", "methods_and_checks": [{"for": ["(NH₂)"], "about": "Plane-wave PAW DFT on slabs in VASP 6.6.1, with no zero-point terms. A learned potential proposed the structures, r²SCAN+rVV10 converged them, and any other method is a single point on those. Where 17 saddles from the same search were set against experiments, mostly for small molecules on silicon and metals, r²SCAN+rVV10's energy from the gas was off by 0.38 eV on average (70% of their mean size), and too low in 16. Against seven measured activation energies of eliminations from silanes, halodisilanes and germanes in the gas, r²SCAN+rVV10 with zero-point terms was off by 0.18 eV on average (8%), and missed our mark on the changes between like reactions (0.28 eV off, or about 100% of their mean size). On those molecules ωB97M-V (7%) and CCSD(T) (5%) met our marks. The highest step of one atom's removal didn't predict the measured activation energies of eight whole etches of Si and SiO₂, and missed our mark. Three of those, all by halogens or their atoms, had a stage for which no path to a stable product was found, and the other five were off by 0.8 eV on average (about 80%). These checks, and any counts of repeated searches, are from calculations in our DFT code, another code. The quickest 26 of 28 steps that were searched afresh in both codes had the same sort of outcome, though in one a search found only a part of the path. Their r²SCAN+rVV10 barriers and other energies differed by a mean 0.018 eV (under 2%), and by at most 0.05 eV but for two reaction energies (0.13 and 0.28 eV), whose searches probably found different products. The other 2 weren't compared. RPBE has no dispersion term, so can put a state that dispersion binds, as it does a large adsorbed molecule, far too high. The methods' agreement is therefore also counted without it."}, {"for": ["F"], "about": "Plane-wave PAW DFT on slabs in VASP 6.6.1, with no zero-point terms. A learned potential proposed the structures, r²SCAN+rVV10 converged them, and any other method is a single point on those. Where 17 saddles from the same search were set against experiments, mostly for small molecules on silicon and metals, r²SCAN+rVV10's energy from the gas was off by 0.38 eV on average (70% of their mean size), and too low in 16. Against seven measured activation energies of eliminations from silanes, halodisilanes and germanes in the gas, r²SCAN+rVV10 with zero-point terms was off by 0.18 eV on average (8%), and missed our mark on the changes between like reactions (0.28 eV off, or about 100% of their mean size). On those molecules ωB97M-V (7%) and CCSD(T) (5%) met our marks. The highest step of one atom's removal didn't predict the measured activation energies of eight whole etches of Si and SiO₂, and missed our mark. Three of those, all by halogens or their atoms, had a stage for which no path to a stable product was found, and the other five were off by 0.8 eV on average (about 80%). These checks, and any counts of repeated searches, are from calculations in our DFT code, another code. The quickest 26 of 28 steps that were searched afresh in both codes had the same sort of outcome, though in one a search found only a part of the path. Their r²SCAN+rVV10 barriers and other energies differed by a mean 0.018 eV (under 2%), and by at most 0.05 eV but for two reaction energies (0.13 and 0.28 eV), whose searches probably found different products. The other 2 weren't compared. RPBE has no dispersion term, so can put a state that dispersion binds, as it does a large adsorbed molecule, far too high. The methods' agreement is therefore also counted without it. A value “on a cluster” is a hybrid's on the slab, corrected to the named method on a cluster that is cut from it, and so isn't independent of that hybrid's."}], "members": [{"member": "(NH₂)", "r²SCAN+rVV10": -1.47, "HSE06-D3(BJ)": -1.42, "rev-vdW-DF2": -1.43, "RPBE": -0.71}, {"member": "F", "r²SCAN+rVV10": -1.49, "CCSD(T) on a cluster": -1.22, "HSE06-D3(BJ)": -1.41, "rev-vdW-DF2": -1.43, "RPBE": -0.71, "ωB97M-V on a cluster": -1.3}], "agreement": {"margin": 0.03, "all methods but RPBE and CCSD(T) on a cluster and ωB97M-V on a cluster": {"on_each_member's_sign": {"agree": 2, "disagree": 0}, "on_each_pair's_order": {"agree": 0, "disagree": 0, "too_close_to_tell": 1}}, "all methods": {"on_each_member's_sign": {"agree": 2, "disagree": 0}, "on_each_pair's_order": {"agree": 0, "disagree": 0, "too_close_to_tell": 1}}, "HSE06-D3(BJ) against r²SCAN+rVV10": {"on_each_member's_sign": {"agree": 2, "disagree": 0}, "on_each_pair's_order": {"agree": 0, "disagree": 0, "too_close_to_tell": 1}, "mean_difference": 0.065, "mean_absolute_difference_as_percent_of_the_mean_size": 4.4, "mean_absolute_difference_in_changes_between_members_as_percent_of_their_mean_size": null}, "rev-vdW-DF2 against r²SCAN+rVV10": {"on_each_member's_sign": {"agree": 2, "disagree": 0}, "on_each_pair's_order": {"agree": 0, "disagree": 0, "too_close_to_tell": 1}, "mean_difference": 0.05, "mean_absolute_difference_as_percent_of_the_mean_size": 3.4, "mean_absolute_difference_in_changes_between_members_as_percent_of_their_mean_size": null}, "RPBE against r²SCAN+rVV10": {"on_each_member's_sign": {"agree": 2, "disagree": 0}, "on_each_pair's_order": {"agree": 0, "disagree": 0, "too_close_to_tell": 1}, "mean_difference": 0.77, "mean_absolute_difference_as_percent_of_the_mean_size": 52.0, "mean_absolute_difference_in_changes_between_members_as_percent_of_their_mean_size": null}}}, {"quantity": "the reaction energy, in eV", "methods_and_checks": [{"for": ["(NH₂)"], "about": "Plane-wave PAW DFT on slabs in VASP 6.6.1, with no zero-point terms. A learned potential proposed the structures, r²SCAN+rVV10 converged them, and any other method is a single point on those. Where 17 saddles from the same search were set against experiments, mostly for small molecules on silicon and metals, r²SCAN+rVV10's energy from the gas was off by 0.38 eV on average (70% of their mean size), and too low in 16. Against seven measured activation energies of eliminations from silanes, halodisilanes and germanes in the gas, r²SCAN+rVV10 with zero-point terms was off by 0.18 eV on average (8%), and missed our mark on the changes between like reactions (0.28 eV off, or about 100% of their mean size). On those molecules ωB97M-V (7%) and CCSD(T) (5%) met our marks. The highest step of one atom's removal didn't predict the measured activation energies of eight whole etches of Si and SiO₂, and missed our mark. Three of those, all by halogens or their atoms, had a stage for which no path to a stable product was found, and the other five were off by 0.8 eV on average (about 80%). These checks, and any counts of repeated searches, are from calculations in our DFT code, another code. The quickest 26 of 28 steps that were searched afresh in both codes had the same sort of outcome, though in one a search found only a part of the path. Their r²SCAN+rVV10 barriers and other energies differed by a mean 0.018 eV (under 2%), and by at most 0.05 eV but for two reaction energies (0.13 and 0.28 eV), whose searches probably found different products. The other 2 weren't compared. RPBE has no dispersion term, so can put a state that dispersion binds, as it does a large adsorbed molecule, far too high. The methods' agreement is therefore also counted without it."}, {"for": ["F"], "about": "Plane-wave PAW DFT on slabs in VASP 6.6.1, with no zero-point terms. A learned potential proposed the structures, r²SCAN+rVV10 converged them, and any other method is a single point on those. Where 17 saddles from the same search were set against experiments, mostly for small molecules on silicon and metals, r²SCAN+rVV10's energy from the gas was off by 0.38 eV on average (70% of their mean size), and too low in 16. Against seven measured activation energies of eliminations from silanes, halodisilanes and germanes in the gas, r²SCAN+rVV10 with zero-point terms was off by 0.18 eV on average (8%), and missed our mark on the changes between like reactions (0.28 eV off, or about 100% of their mean size). On those molecules ωB97M-V (7%) and CCSD(T) (5%) met our marks. The highest step of one atom's removal didn't predict the measured activation energies of eight whole etches of Si and SiO₂, and missed our mark. Three of those, all by halogens or their atoms, had a stage for which no path to a stable product was found, and the other five were off by 0.8 eV on average (about 80%). These checks, and any counts of repeated searches, are from calculations in our DFT code, another code. The quickest 26 of 28 steps that were searched afresh in both codes had the same sort of outcome, though in one a search found only a part of the path. Their r²SCAN+rVV10 barriers and other energies differed by a mean 0.018 eV (under 2%), and by at most 0.05 eV but for two reaction energies (0.13 and 0.28 eV), whose searches probably found different products. The other 2 weren't compared. RPBE has no dispersion term, so can put a state that dispersion binds, as it does a large adsorbed molecule, far too high. The methods' agreement is therefore also counted without it. A value “on a cluster” is a hybrid's on the slab, corrected to the named method on a cluster that is cut from it, and so isn't independent of that hybrid's."}], "members": [{"member": "(NH₂)", "note": "It's to the lowest product found. The first search's product gives -0.60 eV in r²SCAN+rVV10.", "r²SCAN+rVV10": -0.85, "HSE06-D3(BJ)": -0.63, "rev-vdW-DF2": -0.77, "RPBE": -0.45}, {"member": "F", "note": "It's to the lowest product found. The path's own is -0.41 eV in r²SCAN+rVV10.", "r²SCAN+rVV10": -0.69, "HSE06-D3(BJ)": -0.49, "rev-vdW-DF2": -0.61, "RPBE": -0.3}], "agreement": {"margin": 0.03, "all methods but RPBE": {"on_each_member's_sign": {"agree": 2, "disagree": 0}, "on_each_pair's_order": {"agree": 1, "disagree": 0}}, "all methods": {"on_each_member's_sign": {"agree": 2, "disagree": 0}, "on_each_pair's_order": {"agree": 1, "disagree": 0}}, "HSE06-D3(BJ) against r²SCAN+rVV10": {"on_each_member's_sign": {"agree": 2, "disagree": 0}, "on_each_pair's_order": {"agree": 1, "disagree": 0}, "mean_difference": 0.21, "mean_absolute_difference_as_percent_of_the_mean_size": 27.3, "mean_absolute_difference_in_changes_between_members_as_percent_of_their_mean_size": 12.5}, "rev-vdW-DF2 against r²SCAN+rVV10": {"on_each_member's_sign": {"agree": 2, "disagree": 0}, "on_each_pair's_order": {"agree": 1, "disagree": 0}, "mean_difference": 0.08, "mean_absolute_difference_as_percent_of_the_mean_size": 10.4, "mean_absolute_difference_in_changes_between_members_as_percent_of_their_mean_size": 0.0}, "RPBE against r²SCAN+rVV10": {"on_each_member's_sign": {"agree": 2, "disagree": 0}, "on_each_pair's_order": {"agree": 1, "disagree": 0}, "mean_difference": 0.395, "mean_absolute_difference_as_percent_of_the_mean_size": 51.3, "mean_absolute_difference_in_changes_between_members_as_percent_of_their_mean_size": 6.3}}}]}